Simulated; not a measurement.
{"property": "core-level binding energies and their shifts (XPS)", "molecule": "GeEt4", "molecule_name": "tetraethylgermane", "structure_from": "One conformer of a single free molecule, which r²SCAN+rVV10 in our DFT code relaxed from the learned potential OrbMol's. Some such vapours are largely dimers, and some of these compounds may never have been made.", "series": ["Core levels of compounds of Ge, as free molecules, changing the ligands"], "definition": "A binding energy is the energy that takes one electron out of that atom's core shell, with the other electrons relaxed and the nuclei held, as in the main line of an X-ray photoelectron spectrum (XPS). It counts from the vacuum level. A shift is this line less the other, so that a positive one is a higher binding energy. Its initial-state part is the change in the depth of the shell's Kohn–Sham level without a hole, and its final-state part is the rest, which is negative where the hole is better screened. Satellites, multiplets and vibrations are left out.", "method": "Plane-wave PAW DFT in VASP 6.6.1, in r²SCAN, HSE06, RPBE and PBEsol, all on that one structure, with a cutoff of 450 eV, real-space projectors, Gaussian smearing of 0.05 eV and a cube 18 Å wide, with the Coulomb kernel cut off. The PAW files are Ge_d, C and H. Each energy is the difference of two self-consistent total energies, with and without the hole (ΔSCF). The hole is spherical and has no spin, and the rest of the core is frozen. The runs have no spin. The electron leaves the molecule. With a hole the bands' fillings are held, with few or no empty bands, so VASP's warnings of too few bands and of their order are expected. The energy is minimised until a step gains under 3 meV, or for at most 40 steps (twice, if those still gain over 30), in PBEsol from the ground state's orbitals, and then in each other functional from the last one's. That aims at the state which grows out of the ground state, though where the hole pulls an empty level down, electrons can drift into it. Ge's 3d shell is in the valence, so a hole in its 3p shell stands in for one in 3d. Charges are Bader's, from critic2, and count the hole's own. They're only a rough guide to a shift, since a hole makes its atom's basin swell, and the border between two atoms of one element moves easily.", "scale": "The calculation gives only differences, so each functional is made to match one measured line of each element, which no shift depends on: Ge 3d5/2 at 36.85 eV in GeH4 gas (our estimate from the unresolved doublet's 36.9 eV in Perry and Jolly, 1973, on a later calibration); C 1s at 290.84 eV in CH4 gas (as given by Wang and Chong, 2025).", "known_errors": "Our lab check was on free molecules. r²SCAN missed 90 measured shifts between two gases or two atoms of one by 0.14 eV on average, or 7% of their mean size (HSE06 by 0.16 eV, RPBE by 0.21 eV and PBEsol by 0.17 eV), and by 0.8 at most, and had the right sign in 86 of the 86 of 0.2 eV or more. That met our own marks. On the molecules by which we chose the PAW files, r²SCAN's shifts differed on average from those of all-electron PySCF, whose whole core relaxes, by 0.04 eV for Ge (1%; 5 molecules; 0.10 eV in the final-state part alone) and 0.05 eV for C (1%; 10 molecules; 0.03 eV in the final-state part alone). A line also depends on its structure: bonds 0.02 Å shorter moved one molecule's Hf 4f by 0.22 eV.", "lines": [{"line": "Ge 3d5/2", "atom": "Ge1", "which_is": "Ge bonded to 4 C", "atoms_like_it_with_itself": 1, "bond_lengths_ang": {"C": [1.96, 1.96, 1.96, 1.96]}, "binding_energy_eV": {"r²SCAN": 34.9, "HSE06": 34.96, "RPBE": 34.92, "PBEsol": 34.95}, "shifts": [{"from": "free GeH4's Ge bonded to 4 H", "eV": {"r²SCAN": -1.95, "HSE06": -1.89, "RPBE": -1.93, "PBEsol": -1.9}, "initial-state_part_in_r²SCAN_eV": -1.05, "final-state_part_in_r²SCAN_eV": -0.9}], "in_r²SCAN": {"bader_charge_without_and_with_the_hole_e": [1.48, 1.37]}}, {"line": "C 1s", "atom": "C2", "which_is": "C bonded to 3 H and C", "atoms_like_it_with_itself": 4, "bond_lengths_ang": {"H": [1.09, 1.09, 1.09], "C": [1.53]}, "binding_energy_eV": {"r²SCAN": 290.36, "HSE06": 290.37, "RPBE": 290.31, "PBEsol": 290.37}, "shifts": [{"from": "free CH4's C bonded to 4 H", "eV": {"r²SCAN": -0.48, "HSE06": -0.47, "RPBE": -0.53, "PBEsol": -0.47}, "initial-state_part_in_r²SCAN_eV": 0.28, "final-state_part_in_r²SCAN_eV": -0.76}], "in_r²SCAN": {"bader_charge_without_and_with_the_hole_e": [0.0, -1.1]}}, {"line": "C 1s", "atom": "C3", "which_is": "C bonded to 2 H, C and Ge", "atoms_like_it_with_itself": 4, "bond_lengths_ang": {"H": [1.09, 1.09], "C": [1.53], "Ge": [1.96]}, "binding_energy_eV": {"r²SCAN": 289.63, "HSE06": 289.66, "RPBE": 289.59, "PBEsol": 289.73}, "shifts": [{"from": "free CH4's C bonded to 4 H", "eV": {"r²SCAN": -1.21, "HSE06": -1.18, "RPBE": -1.25, "PBEsol": -1.11}, "initial-state_part_in_r²SCAN_eV": 0.19, "final-state_part_in_r²SCAN_eV": -1.4}], "in_r²SCAN": {"bader_charge_without_and_with_the_hole_e": [-0.35, -1.17]}}], "agreement_of_the_functionals": {"shifts_whose_sign_they_agree_on": 3, "shifts_whose_sign_they_disagree_on": 0, "their_mean_span": "0.09 eV, or 7% of the shifts' mean size"}, "structure": {"about": "In Å. The atoms with lines are numbered.", "atoms": ["Ge1 0.00 0.00 0.00", "C2 -0.27 -1.94 -2.17", "C3 0.30 1.52 -1.21", "C 0.74 1.50 2.39", "C 1.08 0.23 1.62", "H -0.31 1.51 2.71", "H 0.90 2.39 1.78", "H 1.35 1.61 3.29", "H 0.93 -0.65 2.25", "H 2.13 0.22 1.33", "C -2.23 -1.24 1.42", "C -1.90 -0.08 0.48", "H -1.68 -1.17 2.35", "H -3.29 -1.27 1.67", "H -1.98 -2.20 0.97", "H -2.48 -0.16 -0.45", "H -2.18 0.87 0.93", "C 1.75 1.67 -1.64", "H 2.11 0.78 -2.16", "H 1.90 2.52 -2.31", "H 2.41 1.82 -0.78", "H -0.05 2.43 -0.70", "H -0.35 1.39 -2.08", "C 0.53 -1.67 -0.89", "H -1.34 -2.02 -1.96", "H -0.14 -1.13 -2.90", "H 0.04 -2.87 -2.65", "H 0.40 -2.49 -0.18", "H 1.60 -1.61 -1.11"]}, "run_times": ["the ground state of a molecule in VASP, in PBEsol and then RPBE and then r²SCAN and then HSE06 (29 atoms): 232 s on 16 vCPUs (AMD EPYC).", "a core hole of a molecule in VASP, in PBEsol and then RPBE and then r²SCAN and then HSE06, 3 runs (29 atoms): 251 to 379 s each on 16 vCPUs (AMD EPYC, Intel Xeon)."]}